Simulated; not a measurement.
{"formula": "Ta6Mn5Ru", "space_group": "Immm", "property": "magnetic ground state among collinear orders", "method": {"name": "r²SCAN", "program": "dft", "known_error": "On metals of V to Ni other than oxides and halides in our tests, it told rightly whether a magnet has a net moment or is an antiferromagnet in 82 of 96, made strong magnets' net moments 14% too large on average, and gave moments to 13 of 22 that have no magnetic order. Its competing phases and elements may have used any of our builds. Put on one zero, their energies agreed within 0.13 meV per atom in nine of ten, but about one magnetic run in fifty ended in another state."}, "notes": ["The values leave out spin–orbit coupling."], "structure": {"cell": {"a": 4.335, "b": 6.132, "c": 12.992}, "sites": [["Ta", "4g", 0, 0.2437, 0], ["Ta", "8l", 0, 0.2531, 0.3307], ["Mn", "2b", 0, 0.5, 0.5], ["Mn", "4i", 0, 0, 0.1666], ["Mn", "4j", 0.5, 0, 0.3335], ["Ru", "2c", 0.5, 0.5, 0]], "relaxed_in": "r²SCAN", "starting_structure": "a calculated one from the Alexandria database"}, "values": {"magnetic_order": "none", "kind_of_order_is_decided_in_this_method": true, "net_moment_μB_per_formula_unit": 0.0}, "ground_state": {"method": "r²SCAN", "program": "dft", "energy_above_hull_meV_per_atom": 0}, "notes_on_the_results": {"notes": ["No lower state came from starting with parallel or opposed spins."]}}